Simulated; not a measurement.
{"formula": "FeN2F2", "space_group": "C2/m", "property": "relaxed structure and formation energy", "method": {"name": "r²SCAN+rVV10", "program": "dft", "known_error": "On layered crystals in our tests, it missed measured formation enthalpies by 0.08 eV per atom and volumes by 1.9% on average; but in 131 F-rich crystals, r²SCAN+rVV10, mostly without a U, made every volume smaller than the measured one, by 6% on average. Its competing phases and elements may have used any of our builds. Put on one zero, their energies agreed within 0.13 meV per atom in nine of ten, but about one magnetic run in fifty ended in another state."}, "notes": ["The hull is built from a list of measured and predicted phases of these elements, in the same method. Most of those were relaxed by a learned potential and then loosely by DFT, which in a few left the potential's cell as it was.", "In our tests the cohesive energies of 22 transition metals missed by 0.4 eV per atom on average, and a compound carries its elements' errors in proportion.", "Our list of phases has no other structure of this formula, so none was compared.", "Its gap is called direct or indirect in the zone of the magnetic cell, which is twice as large as the crystal's primitive cell and folds its bands.", "Without a U, the gap in r²SCAN+rVV10 of a compound with moments on an open d shell can be several times too narrow.", "r²SCAN+rVV10 can choose the wrong magnetic order, or give one to a crystal that really has none."], "values": {"formation_energy_eV_per_atom": -1.362, "energy_above_hull_meV_per_atom": 87, "cohesive_energy_eV_per_atom": 4.62, "band_gap_eV": 1.29, "gap_is_direct": false, "least_direct_gap_eV": 1.35, "density_g_per_cm3": 2.86, "volume_Å3_per_atom": 14.14, "magnetic_order": "antiferromagnetic", "kind_of_order_is_decided_in_this_method": true, "net_moment_μB_per_formula_unit": 0.0, "dimensions_of_bonding": 2, "is_polar": false, "nearest_neighbours_Å": {"N–N": 1.08, "Fe–F": 2.07}, "neighbours": {"Fe": "6 F (4 at 2.07 and 2 at 2.12 Å)", "N": "1 N at 1.08 Å", "F": "3 Fe (2 at 2.07 and 1 at 2.12 Å)"}, "shortest_distances_of_other_pairs_Å": {"Fe–Fe": 3.25}, "lowest_mixture_of_other_formulas": [{"formula": "FeF3", "space_group": "R-3c", "share_of_atoms": 0.533, "formation_energy_eV_per_atom": -2.641, "structure_is_from": "the Materials Project"}, {"formula": "N2", "space_group": "P4_2/mnm", "share_of_atoms": 0.333, "formation_energy_eV_per_atom": -0.047, "structure_is_from": "the Materials Project"}, {"formula": "FeN", "space_group": "F-43m", "share_of_atoms": 0.133, "formation_energy_eV_per_atom": -0.187, "structure_is_from": "the Materials Project"}], "energy_above_that_mixture_meV_per_atom": 87}, "structure": {"cell": {"a": 5.752, "b": 3.249, "c": 7.926, "beta": 107.34}, "sites": [["Fe", "2a", 0, 0, 0], ["N", "4i", 0.4974, 0, 0.4314], ["F", "4i", 0.2894, 0, 0.8847]], "relaxed_in": "r²SCAN+rVV10", "before_relaxation": {"source": "a calculated one from the Alexandria database", "space_group": "C2/m", "cell": {"a": 5.817, "b": 3.241, "c": 9.009, "beta": 103.79}, "sites": [["Fe", "2a", 0, 0, 0], ["N", "4i", 0.4853, 0, 0.4366], ["F", "4i", 0.2922, 0, 0.8911]]}}, "notes_on_the_results": {"notes": ["DFT reaches this structure both by itself and after a learned potential has taken the relaxation's first steps. No distortion of lower symmetry was looked for, except any that an order of spins or orbitals brings, so the crystal may be unstable against one.", "Through its 6 F, Fe shares edges with 6 Fe. That count leaves out N.", "The strongest bonds, judged by their lengths, form layers and separate N₂ groups, and the shortest contact between those is N–F at 3.03 Å.", "The formation energy is relative to ferromagnetic bcc Fe, N₂ molecules and F₂ molecules.", "In its magnetic order, a distortion strains the crystal by up to 2.6% and shifts atoms by up to 0.07 Å, which is averaged out in the structure that is given. Before that averaging, Fe has 6 F (2 at 2.02 and 4 at 2.12 Å)."]}, "run_times": {"relaxation_and_ground_state": ["The learned potential PET-OMat, first guess at the structure, which DFT may not use (5 atoms): 9 s on 4 vCPUs (AMD EPYC).", "r²SCAN+rVV10 single point, 2 runs (5 atoms, 120 k-points, spin-polarised): 18 to 21 s each on 4 vCPUs (AMD EPYC).", "r²SCAN+rVV10 single point, 9 runs (spin-polarised, light settings): from 8 s (5 atoms, 576 k-points) to 2.4 min (10 atoms, 288 k-points) on 16 vCPUs (AMD EPYC), summing to 5.1 min.", "r²SCAN+rVV10 relaxation, unconverged (5 atoms, 540 k-points, spin-polarised, 30 steps): 5.6 min on 16 vCPUs (AMD EPYC).", "r²SCAN+rVV10 relaxation, 8 runs (spin-polarised): from 9 s (10 atoms, 72 k-points, 2 steps) to 36 s (5 atoms, 576 k-points, 13 steps) on 16 vCPUs (AMD EPYC), summing to 2.8 min.", "r²SCAN+rVV10 relaxation (5 atoms, 189 k-points, spin-polarised, 10 steps): 62 s on 16 vCPUs (AMD EPYC).", "r²SCAN+rVV10 single point, 11 runs (light settings): from 6 s (5 atoms, 147 k-points) to 20 s (10 atoms, 72 k-points, spin-polarised) on 4 vCPUs (AMD EPYC), summing to 1.9 min.", "r²SCAN+rVV10 single point, 8 runs (spin-polarised, light settings): from 9 s (20 atoms, 48 k-points) to 20 s (10 atoms, 288 k-points) on 16 vCPUs (AMD EPYC), summing to 1.7 min.", "r²SCAN+rVV10 single point with band energies, 2 runs (10 atoms, 280 k-points, spin-polarised): 17 s (bands at 236 k-points) and 23 s (bands at 97 k-points) on 16 vCPUs (AMD EPYC).", "Together these used 4.7 vCPU-hours."]}}